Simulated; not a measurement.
{"formula": "Nb4WMo3", "space_group": "P4/mmm", "property": "surface energy and work function", "of": {"face": "(1 1 0)", "termination": "Nb4WMo3, with Nb4WMo3 at 2.28 Å beneath it as cut"}, "method": {"name": "r²SCAN on a slab", "program": "dft", "known_error": "In our r²SCAN tests, work functions were 0.2 eV too low on average and up to 0.7 (37 faces of 16 crystals), and five elements' mean surface energies within 21% of measurement; compounds' are untested."}, "notes": ["The surface stress is rough: in our test on one face of a metal, it went from 0.8 to 1.9 N/m with the mesh and the thickness.", "The slab is bare and stoichiometric. A learned potential (PET-OMat) chose its cut and starting positions, from which r²SCAN relaxed it. A reconstruction may have been missed, and no other thickness was tried.", "The values leave out spin–orbit coupling."], "structure": {"cell": {"a": 3.22, "c": 12.898}, "sites": [["Nb", "2g", 0, 0, 0.1258], ["Nb", "2g", 0, 0, 0.3753], ["W", "1c", 0.5, 0.5, 0], ["Mo", "1d", 0.5, 0.5, 0.5], ["Mo", "2h", 0.5, 0.5, 0.2502]], "relaxed_in": "r²SCAN", "starting_structure": "a calculated one from the Alexandria database", "slab": {"atoms": 40, "thickness_A": 11.4, "surface_cell": {"a": 4.55, "b": 12.9, "gamma": 90.0}}}, "values": {"surface_energy_J_per_m2": 2.79, "work_function_eV": 4.53, "tensile_surface_stress_averaged_over_directions_N_per_m": 3.9, "outer_atoms_move_out_from_slab_middle_A": {"Nb": -0.04, "W": -0.1, "Mo": -0.06}}, "ground_state": {"method": "r²SCAN", "program": "dft", "energy_above_hull_meV_per_atom": 9, "magnetic_order": "none"}, "notes_on_the_results": {"notes": ["The cut breaks 20.4 Nb–Mo (2.79 Å), 13.6 Nb–Nb (3.22 Å), 10.2 Mo–Mo (3.22 Å), 6.8 Nb–W (2.80 Å) and 3.4 W–W (3.22 Å) bonds per nm², for the two new faces together."]}, "run_times": {"this_property": ["The learned potential PET-OMat, first guess at the structure, which DFT may not use (8 atoms): 7 s on 4 vCPUs (AMD EPYC).", "The learned potential PET-OMat, screening and relaxations of candidate slabs, 4 runs (at most 112 atoms): from 29 s (1 face) to 4.9 min (15 faces) on 16 vCPUs, summing to 6.5 min.", "r²SCAN relaxation in a fixed cell, 4 runs (cell with vacuum): from 47 s (40 atoms, 24 k-points, 4 steps) to 4.2 min (32 atoms, 36 k-points, 10 steps) on 16 vCPUs (Intel Xeon), summing to 7.3 min.", "r²SCAN relaxation in a fixed cell, 2 runs (8 atoms, 144 k-points, cell with vacuum, 4 steps): 36 to 40 s each on 4 vCPUs (Intel Xeon).", "r²SCAN single point, 4 runs (cell with vacuum): from 26 s to 2.5 min (both of those: 32 atoms, 85 k-points) on 16 vCPUs (Intel Xeon), summing to 5.1 min.", "r²SCAN single point, 5 runs (8 atoms): from 29 s (289 k-points, cell with vacuum) to 86 s (1,740 k-points) on 4 vCPUs (Intel Xeon), summing to 4.3 min.", "Together these used 5.4 vCPU-hours.", "These runs were for 6 cuts of its faces together."]}}